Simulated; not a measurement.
{"formula": "CsHgGa2I8", "space_group": "P-3", "property": "refractive index and optical absorption", "method": {"name": "r²SCAN+rVV10 by independent particles, moved to HSE06's gap, without excitons, local fields, phonons or spin–orbit coupling", "program": "dft", "known_error": "We have no test on magnets, and in our tests on 54 other crystals with direct gaps over 1.2 eV, it missed the refractive index measured below the gap by 3% on average."}, "notes": ["In a magnet one shift for all transitions is crude, and those within an ion's own shell, which colour many such crystals, are missing. If p, d or f levels of Hg and I form a band edge, spin–orbit coupling mixes them, which can brighten a weak or forbidden transition, though not one that parity forbids.", "The onsets share the error of HSE06's gap. We have no test on such magnets, and in our tests on 44 magnetic insulators of 3d metals HSE06 missed the measured gap by 0.7 eV on average.", "The remaining notes are on the crystal's structure and ground state.", "r²SCAN+rVV10 can choose the wrong magnetic order, or give one to a crystal that really has none."], "caution": "Some of these results are doubtful; see the notes after them.", "structure": {"cell": {"a": 7.355, "c": 10.684}, "sites": [["Cs", "1a", 0, 0, 0], ["Hg", "1b", 0, 0, 0.5], ["Ga", "2d", "1/3", "2/3", 0.2395], ["I", "2d", "1/3", "2/3", 0.0005], ["I", "6g", -0.0059, 0.3446, 0.3161]], "relaxed_in": "r²SCAN+rVV10", "starting_structure": "a calculated one from the Alexandria database"}, "values": {"refractive_index_at_long_wavelengths": 2.47, "electronic_permittivity": 6.17, "refractive_index_at_589_nm": 2.67, "refractive_index_at_589_nm_by_polarisation": {"across c": 2.77, "along c": 2.49}, "birefringence_at_long_wavelengths": 0.566, "birefringence_at_589_nm": 0.281, "abbe_number": null, "onset_of_direct_absorption_at_1_per_μm_eV": 0.72, "onset_above_band_gap_eV": 0.19, "onset_of_direct_absorption_at_10_per_μm_eV": 0.74, "direct_absorption_at_589_nm_per_μm": 2.5, "efficiency_of_an_ideal_solar_cell_0.5_μm_thick_by_direct_absorption_percent": 5.6}, "ground_state": {"method": "r²SCAN+rVV10", "program": "dft", "energy_above_hull_meV_per_atom": 64, "magnetic_order": "antiferromagnetic", "kind_of_order_is_decided_in_this_method": false}, "notes_on_the_results": {"notes": ["Every transition is moved up by 0.36 eV, which makes the least direct gap 0.72 eV, as in HSE06. The band gap in HSE06 is 0.53 eV, and without phonons nothing is absorbed between the two.", "The transition across r²SCAN+rVV10's least direct gap is weak: its Kane energy 2|p|²/m is 0.75 eV, as a mean over polarisations (0.00 across c and 2.3 along c). The first transition at that point whose mean Kane energy is 1 eV or more lies 1.33 eV higher. But absorption is strong just above that gap, so the transition across the least direct gap doesn't describe the edge.", "The polarisations' onsets lie close together: their spread, from where one reaches 1 per μm to where all do, is 0.01 eV.", "Up to 8 eV, the mean ε₂, smoothed by 0.1 eV, has 5 peaks, of which the lowest in energy and the most prominent are 6.0 at 0.8 eV, 2.7 at 2.4 eV, 3.7 at 4.3 eV and 6.9 at 6.1 eV.", "Light of 589 nm lies above the direct gap, so the index there is the real part of a complex one, which we haven't tested and which can change fast with the wavelength. The mean index doesn't rise from 656 nm to 486, where it is 2.39 and 2.15, so it has no Abbe number.", "The mean indices, the absorption, its onsets and the efficiency are from n and k averaged over the three principal polarisations, whose permittivities are the eigenvalues of the complex tensor. The electronic permittivity is the mean of those eigenvalues in the static limit, and so needn't be the mean index squared. At 589 nm the three polarisations have indices of 2.49, 2.77 and 2.77, and coefficients 4πk/λ of 0.42, 3.6 and 3.6 per μm. Where the polarisations differ much, a real film or powder can be far from their mean, depending on its grains' size and orientation.", "Sunlight (AM1.5G) offers 66.0 mA/cm² above the band gap of 0.53 eV, of which a film 500 nm thick on a mirror, with no reflection at its front, absorbs 25.1 by direct transitions. With only the radiative loss of a perfect absorber with that gap, a film's efficiency would be 5.6%.", "Where absorption is strong near so narrow a direct gap, a small error in that gap changes the index greatly, even at long wavelengths. So the index, the permittivity and any birefringence may be far off.", "The remaining notes are on the crystal's structure and ground state.", "The ground state's band edges weren't searched for again with spin–orbit coupling, so its gap with that may be too wide.", "In r²SCAN+rVV10, a gap as narrow as this crystal's is often half the real one, or less."]}, "run_times": {"this_property": ["HSE06 single point with band energies, 4 runs (24 atoms, 9 k-points, spin-polarised): from 3.2 min (bands at 6 k-points) to 12 min (bands at 21 k-points) on 32 vCPUs (Intel Xeon), summing to 23 min.", "r²SCAN+rVV10 single point with independent-particle optics (24 atoms, 96 k-points, 356 bands, k·p interpolation between the k-points, spin-polarised): 6.0 min on 16 vCPUs (Intel Xeon).", "r²SCAN+rVV10 single point with independent-particle optics (24 atoms, 96 k-points, 1 k-point for the optics, 34 empty bands, spin-polarised): 98 s on 16 vCPUs (Intel Xeon).", "Together these used 14 vCPU-hours."]}}